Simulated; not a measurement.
{"formula": "DyMnO3", "space_group": "P6_3cm", "property": "band gap and magnetic moments under pressure", "method": {"name": "r²SCAN+U (U = 1.7 eV on Mn), from cells of slightly less and more volume with the shape and atoms relaxed, at 0 K", "program": "our DFT code", "known_error": "In our tests of r²SCAN on nine mostly stiff crystals without moments, the gap's dE/d ln V was on average 1.0 eV from the measured one and its dE/dP 7 meV per GPa, though a soft crystal's error per GPa can be many times that, and those tests say nothing of a magnet's slopes; none of those tests used our PAW files with 4f in the core."}, "notes": ["With 4f held in the core, the band edges are those of the other electrons, and the real crystal may have a 4f level between them.", "The remaining notes are on the crystal's structure and ground state.", "Dy is calculated as trivalent, with its 4f electrons held in the core, so their moment and levels are left out. Its PAW file is pslibrary's, regenerated with an added f projector that was set by agreement with VASP.", "In our tests on oxides, the gap in r²SCAN with a U missed measured ones by 0.5 eV on average, and was about as often too wide as too narrow.", "r²SCAN+U can choose the wrong magnetic order, or give one to a crystal that really has none."], "caution": "The crystal's structure or ground state is in some doubt; see the notes after the results.", "values": {"gap_slope_with_pressure_meV_per_GPa": 11.0, "gap_slope_with_log_volume_eV": -1.82, "least_direct_gap_slope_with_log_volume_eV": -1.82, "log_moment_slope_with_log_volume": 0.3, "hydrostatic_bulk_modulus_GPa": 166}, "measured": ["Measured on DyMnO3 (orthorhombic, Pnma): bulk modulus 192 GPa (synchrotron XRD).", "Measured on DyMnO3 (orthorhombic, Pnma): bulk modulus 192 GPa (298 K, Birch-Murnaghan fit, K0' free, high-pressure synchrotron XRD)."], "structure": {"cell": {"a": 6.133, "c": 11.438}, "sites": [["Dy", "2a", 0, 0, 0], ["Dy", "4b", "1/3", "2/3", 0.0454], ["Mn", "6c", 0.3337, 0, 0.276], ["O", "2a", 0, 0, 0.2995], ["O", "4b", "1/3", "2/3", 0.2559], ["O", "6c", 0.3058, 0, 0.1127], ["O", "6c", 0.3602, 0, 0.439]], "relaxed_in": "r²SCAN+U (U = 1.7 eV on Mn)", "starting_structure": "a calculated one from the Materials Project"}, "ground_state": {"method": "r²SCAN+U", "program": "our DFT code", "energy_above_hull_meV_per_atom": 0, "band_gap_eV": 1.31, "magnetic_order_without_4f_moments": "ferrimagnetic", "kind_of_order_is_decided_in_this_method": false}, "notes_on_the_results": {"notes": ["With 2% less and more volume (steps of 0.02 in ln V), and the shape and atoms relaxed, in the same magnetic order, the pressure changes by +3.46 and −3.19 GPa, which is a bulk modulus of 166 GPa. Each 1% of volume changes a by 0.41% and c by 0.17%.", "The r²SCAN+U gap changes by +36 meV when squeezed and by −37 meV when stretched, so dE/d ln V is −1.82 eV and dE/dP is 11.0 meV per GPa.", "The gap stays direct, so the least direct gap has nearly the same slope.", "The integral of the spin density's size, which is 0.82 μB per atom, changes by −0.59% when squeezed and by +0.60% when stretched, so d ln m/d ln V is 0.30. The net moment doesn't change.", "The remaining notes are on the crystal's structure and ground state.", "The magnetic order is undecided, since the lowest states are too close to rank with confidence.", "The gap depends on the order: in r²SCAN+U and on the same k-points, another state, with opposed spins and no net moment, has a gap that is 0.06 eV wider."]}, "run_times": {"this_property": ["Our DFT code, r²SCAN+U relaxation in a fixed cell, 6 runs (30 atoms, 108 k-points, spin-polarised): from 26 s (1 step) to 2.6 min (5 steps) on 16 vCPUs, summing to 8.7 min.", "Our DFT code, r²SCAN+U single point with band energies, 3 runs (30 atoms, 108 k-points, spin-polarised): from 26 s (bands at 24 k-points) to 81 s (bands at 53 k-points) on 16 vCPUs, summing to 2.6 min.", "Together these used 3.0 vCPU-hours."]}}